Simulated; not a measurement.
{"formula": "SrAgSF", "space_group": "P4/nmm", "property": "point defect", "of": {"defect": "Cl on S's site"}, "method": {"name": "DD-RSH-CAM supercell at one k-point, with the atoms held where r²SCAN left them after a search in PBEsol, and corrected for its size", "program": "VASP 6.6.1, with our DFT code for the band gap and the permittivities, and pydefect 0.10.1 for the correction", "known_error": "Seventeen donors' levels were 0.19 eV from measured ones on average, but the six deeper than 0.1 eV were 0.4 off and the worst 1.7."}, "notes": ["Charges from +1 to −1 were calculated, in a supercell of 64 atoms whose images lie 11.5 Å apart. There, at one mean-value k-point, away from Γ, VASP relaxed eleven defect structures with PBEsol, and then, with r²SCAN, the best at each charge that the defect held. A relaxation stops, often at its first step in the second functional, once it is predicted to gain under 4 meV more in the first or 8 meV in the second, and that gain is counted. One that runs out of steps may have up to 50 meV left. The size correction (after Kumagai and Oba) uses a static permittivity of 11 to 26 by axis.", "Only the nearest neighbours are listed, so longer bonds may be left out.", "In our tests on seven alkali halides, DD-RSH-CAM's gap was within 0.45 eV of the measured one in five, and 0.8 and 1.3 eV too wide in the two fluorides. So this gap may be too wide, and levels may lie nearer one edge or both than is given.", "The remaining notes are on the crystal's structure and ground state.", "r²SCAN puts Cu's and Ag's filled d levels too high, so such a compound's gap is typically 0.6 to 1.1 eV too narrow, and can close."], "caution": "Some of these results are doubtful; see the notes after them.", "values": {"host_band_gap_eV": 3.12, "stable_charges": null, "transition_levels": [{"charges": "+1/-1", "above_valence_band_eV": null, "below_conduction_band_eV": null}]}, "structure": {"origin_choice": 2, "cell": {"a": 4.066, "c": 9.117}, "sites": [["Ag", "2a", 0.75, 0.25, 0], ["Sr", "2c", 0.25, 0.25, 0.345], ["S", "2c", 0.25, 0.25, 0.8067], ["F", "2b", 0.75, 0.25, 0.5]], "relaxed_in": "r²SCAN", "starting_structure": "a calculated one from the Materials Project"}, "ground_state": {"method": "r²SCAN", "program": "our DFT code", "energy_above_hull_meV_per_atom": 0, "magnetic_order": "none"}, "notes_on_the_results": {"notes": ["The perfect crystal gains by a distortion that a defect or a carrier set off in another calculation, so it is probably unstable at 0 K, and these numbers are for the undistorted form.", "VASP then ran DD-RSH-CAM on two of the defect's structures and on the perfect cell, with the atoms held. Those are the states that were stable in r²SCAN or might become so, and the hybrid hasn't tested any other charge. The valence-band top is the perfect cell's highest level, moved by r²SCAN's step from its k-point to the true top, and the gap of 3.1 eV is DD-RSH-CAM's by our DFT code. DD-RSH-CAM's share of exact exchange falls from 100% at short range to 21% at long range, which is the inverse of the crystal's electronic permittivity, and is half way between at 0.4 Å.", "As the Fermi level rises through the gap, the defect's charge seems to go from +1 to −1. (+1/−1) isn't settled: at a charge of 0, the search for a trapped electron found only one that has at most a quarter of its orbital on any one atom, and whose depth this method can't give. Whatever that state's energy, the charges +1 and −1 cross 2.66 eV above the valence-band top and 0.46 eV below the conduction-band bottom, so the donor level is at least that deep. The charge of −1 may not be stable at all, since the state at a charge of 0 may lie lower.", "Counting from the valence-band top, the study from r²SCAN's energies, in HSE06's gap of 2.3 eV, has (+1/−1) unsettled at 2.05 eV.", "At a charge of +1, it has 4 Ag at 3.01 Å, 5 Sr at 3.16 to 4.05 Å and 4 F at 3.31 Å, where S had 4 Ag at 2.69 Å, 5 Sr at 3.19 to 4.21 Å and 4 F at 3.46 Å. At a charge of −1, it has 4 F at 2.93 Å, 5 Sr at 2.94 to 3.31 Å and 4 Ag at 3.26 to 3.29 Å, where S had 4 Ag at 2.69 Å and 4 Sr at 3.19 Å, and lies 0.9 Å off the site.", "Another form of this crystal is 3 meV per atom lower, so this one may be unstable to a distortion that this supercell can't hold."]}, "run_times": {"this_property": ["Our DFT code, r²SCAN DFPT permittivity and Born charges with their ground state (8 atoms, 100 k-points, further k-points of its own for the field's response): 54 s on 4 vCPUs (AMD EPYC).", "Our DFT code, RPA@r²SCAN dielectric matrix at one q-point with its ground state (8 atoms, 4 k-points, 629 empty bands, 150 eV screening cutoff): 10 s on 16 vCPUs (AMD EPYC).", "Our DFT code, DD-RSH-CAM single point (8 atoms, 64 k-points): 22 s on 16 vCPUs (AMD EPYC).", "Our DFT code, r²SCAN single point (8 atoms, 64 k-points): 5 s on 4 vCPUs (AMD EPYC).", "Our DFT code, HSE06 single point (8 atoms, 64 k-points): 16 s on 16 vCPUs (AMD EPYC).", "Our DFT code, r²SCAN single point with band energies (8 atoms, 128 k-points, bands at 4 k-points): 7 s on 4 vCPUs (AMD EPYC).", "Our DFT code, r²SCAN DFPT Γ-point phonons, permittivity and Born charges with their ground state (8 atoms, 100 k-points, further k-points of its own for the field's response): 27 s on 16 vCPUs (AMD EPYC).", "Our DFT code, r²SCAN DFPT Γ-point phonons with their ground state (8 atoms, 384 k-points): 41 s on 16 vCPUs (AMD EPYC).", "pydefect, finite-size charge corrections, 15 runs: 2 to 4 s each on 4 vCPUs, summing to 41 s.", "Its runs, timed or not, include those on the perfect crystal, and the semilocal search for the defect's structures."]}}